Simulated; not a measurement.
{"formula": "Cs2RbAu3", "space_group": "P4/mmm", "property": "band gap", "method": {"name": "HSE06, without phonons or spin–orbit coupling, but for the values that name the coupling", "program": "dft", "known_error": "In our tests on 27 semiconductors to which it gave under 1 eV, HSE06 missed the measured gap by 0.2 eV on average."}, "notes": ["The change that spin–orbit coupling makes to the gap is from HSE06 made self-consistent with it."], "values": {"band_gap_eV": 0.85, "gap_type": "indirect", "valence_top_at": "A", "conduction_bottom_at": "X", "least_direct_gap_eV": 1.74, "least_direct_gap_at": "A", "band_gap_with_spin_orbit_eV": 0.82, "least_direct_gap_with_spin_orbit_eV": 1.38}, "structure": {"cell": {"a": 4.218, "c": 12.606}, "sites": [["Cs", "2g", 0, 0, 0.3281], ["Rb", "1a", 0, 0, 0], ["Au", "1d", 0.5, 0.5, 0.5], ["Au", "2h", 0.5, 0.5, 0.1524]], "relaxed_in": "r²SCAN", "starting_structure": "a calculated one from the Alexandria database"}, "ground_state": {"method": "r²SCAN", "program": "dft", "energy_above_hull_meV_per_atom": 13, "band_gap_eV": 1.02, "band_gap_with_spin_orbit_eV": 0.99, "magnetic_order": "none"}, "run_times": {"this_property": ["HSE06 single point with band energies, 2 runs (6 atoms): 5 s (16 k-points, bands at 1 k-point) and 27 s (147 k-points, bands at 4 k-points) on 16 vCPUs (Intel Xeon).", "HSE06+SOC single point with band energies (6 atoms, 16 k-points, bands at 1 k-point): 17 s on 16 vCPUs (Intel Xeon).", "Together these used 13 vCPU-minutes."]}}